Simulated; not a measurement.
{"material": "YAg on CdZnTe₂(001)", "family": "metallic compounds on III–V and II–VI semiconductors", "design": {"semiconductor": "CdZnTe2", "face": "(001)", "contact": "YAg"}, "name": "YAg on CdZnTe₂(001)", "semiconductor": "CdZnTe2", "semiconductor_face": "(001)", "contact": "YAg", "contact_structure": "relaxed from COD 1509564", "contact_space_group": "Pm-3m", "spin": "none, so any magnetic order is left out", "terminating_element": null, "segregated_element": null, "method": "Periodic cells of alternating semiconductor and contact, each with two interfaces and its own orientation of the contact, which takes the strain. The learned potential PET-MAD chose each cell's endings and arrangement. Our DFT code then relaxed all but the semiconductor's middle in r²SCAN (with that build's own PAW datasets, at 480 eV). That build's own runs of the bulk crystals set its energies and levels against tables of the crystals' lattices, energies of formation and HSE06 band edges. Those tables and the comparison with measurements were made beforehand, with older builds of our DFT code. A barrier joins r²SCAN's Fermi level to the bulk's HSE06 band edges through the electrostatic potential in that middle, with spin–orbit coupling in the valence edge. It and the interface energy are means of the cell's two interfaces. The interface energy is against the bulk semiconductor and the strained contact, whose strain energy is the learned potential's, at the chemical potentials given, which are in the middle of any range that is left free, and against the pure element for any added atoms. That with no reservoir has each cell at the potentials that favour it least, of those that the two crystals allow with the difference between the two mixed elements held as given. A relaxation has settled once its forces are under 0.12 eV/Å and the next step promises under 0.03 eV, or once they are under 0.35 eV/Å and two steps have gained under 0.03 eV.", "check_against_measurements": {"summary": "This method failed its comparison with measurements on such contacts. Against 47 published barriers of cleanly laid contacts on III–V crystals, nearly all pure metals and two on an antimony-covered face, it was 0.30 eV off (root mean square), and 0.19 eV too low on average. The difference between two contacts on one crystal was 0.22 eV off, which is worse than the 0.17 eV of predicting none, though the difference between two semiconductors under one metal did beat that. These compounds, the ordered alloys and interface energies are unchecked. So these values are this method's, and aren't known to be a real contact's.", "properties": {}}, "notes": ["every interface is clean and at 0 K; the search lets the outer 3 to 4 Å of each crystal mix, which for a reactive metal can take up most or all of the contact, as that may be only 11 Å thick", "the search is short and can miss the lowest arrangement, and the barriers have no image lowering or band bending", "the k-mesh is shifted to leave out the zone's centre, so states at a band's very edge aren't sampled; a negative barrier means that the Fermi level lies in the band, and its size is rough", "VASP supplied the band edges' small steps from the k-mesh to the true extrema, and the spin–orbit shift", "the two mixed elements' chemical potentials differ as the energies of formation of CdTe and ZnTe do, or as nearly as the contact allows", "CdZnTe₂ is an ordered crystal, which stands for the alloy with equal parts", "a parent compound's calculated gap is 0.2 to 0.4 eV too narrow, so this crystal's is probably narrower than the real alloy's", "the comparison with measurements above has no II–VI crystal; in a separate one, electron barriers on ZnS, ZnTe and CdTe were nearly 0.4 eV too low"], "caution": "Some of these results are doubtful; see the notes after them.", "electron_barrier_eV": 0.46, "hole_barrier_eV": 1.02, "hse06_band_gap_eV": 1.48, "interface_energy_J_per_m2": -0.94, "interface_energy_with_no_reservoir_J_per_m2": -0.41, "values_are": "means over the cells", "cells_without_a_result": 0, "barrier_standard_error_eV": 0.18, "barrier_standard_error_is": "from the difference between a cell's two interfaces", "chemical_potentials_against_the_elements_eV": {"Cd": -0.56, "Zn": -0.56, "Te": -0.56, "Y": -0.34, "Ag": -0.34}, "cells": [{"contact_face": "(100)", "contact_strains_percent": [-2.5, -2.5], "area_angstrom2": 99.8, "formula": "Ag24Cd20Te47Y32Zn20", "electron_barrier_eV": 0.46, "hole_barrier_eV": 1.02, "interface_energy_J_per_m2": -0.94, "rough_electron_barriers_at_the_semiconductors_upper_and_lower_faces_from_the_field_in_its_middle_eV": [0.27, 0.64], "depth_of_the_deepest_atom_whose_bonding_differs_from_the_bulks_angstrom": 5.1, "k_mesh": [4, 4, 1], "largest_force_eV_per_angstrom": 0.083, "relaxation_settled": true, "thickest_mixed_layer_angstrom": 6.0, "contact_atoms": 56, "contact_atoms_over_3.6_angstrom_from_the_semiconductors": 24, "structure_from_the_learned_potential": {"lattice_angstrom": [[4.468, 8.936, 0.0], [-8.936, 4.468, 0.0], [-4.511, -0.57, 41.691]], "species": ["Ag", "Ag", "Ag", "Ag", "Ag", "Ag", "Ag", "Ag", "Te", "Cd", "Y", "Y", "Y", "Y", "Y", "Y", "Te", "Te", "Te", "Cd", "Te", "Te", "Te", "Cd", "Cd", "Cd", "Y", "Te", "Te", "Te", "Te", "Te", "Zn", "Zn", "Zn", "Zn", "Zn", "Te", "Te", "Te", "Te", "Te", "Cd", "Cd", "Cd", "Cd", "Cd", "Te", "Te", "Te", "Te", "Te", "Zn", "Zn", "Zn", "Zn", "Zn", "Te", "Te", "Te", "Te", "Te", "Cd", "Cd", "Cd", "Cd", "Cd", "Te", "Te", "Te", "Te", "Te", "Zn", "Zn", "Zn", "Zn", "Zn", "Te", "Te", "Te", "Te", "Te", "Cd", "Cd", "Cd", "Cd", "Cd", "Te", "Te", "Te", "Te", "Te", "Zn", "Zn", "Y", "Y", "Y", "Te", "Te", "Zn", "Te", "Te", "Te", "Y", "Y", "Y", "Y", "Zn", "Y", "Y", "Zn", "Ag", "Ag", "Ag", "Ag", "Ag", "Ag", "Ag", "Ag", "Y", "Y", "Y", "Y", "Y", "Y", "Y", "Y", "Ag", "Ag", "Ag", "Ag", "Ag", "Ag", "Ag", "Ag", "Y", "Y", "Y", "Y", "Y", "Y", "Y", "Y"], "cartesian_positions_angstrom": [[-6.74, 9.045, -17.183], [-3.568, 9.636, -17.214], [-5.543, 5.481, -17.224], [-2.493, 6.536, -17.057], [0.277, 10.778, -17.063], [4.104, 8.832, -17.03], [1.281, 7.647, -16.898], [-1.444, 2.94, -17.024], [-2.338, 12.027, -15.792], [-4.984, 7.707, -15.548], [-0.187, 5.212, -15.479], [-1.335, 9.114, -14.956], [-3.961, 4.098, -14.841], [2.217, 9.873, -14.691], [-5.037, 10.999, -14.652], [-7.575, 5.806, -14.448], [-2.604, 6.584, -14.186], [0.987, 7.286, -13.779], [-0.939, 3.308, -13.411], [-6.254, 8.499, -13.059], [4.083, 8.702, -12.625], [-3.027, 9.812, -12.578], [-5.541, 4.959, -12.444], [-0.169, 11.008, -12.437], [2.283, 5.868, -10.856], [-6.749, 7.212, -10.585], [-2.281, 9.022, -9.79], [-0.021, 11.073, -9.45], [-0.12, 6.714, -9.46], [-4.32, 6.783, -9.238], [-0.248, 2.237, -9.41], [-4.451, 11.131, -9.214], [-4.463, 4.419, -7.873], [-4.544, 8.948, -7.701], [0.024, 0.106, -7.882], [-0.05, 4.415, -7.926], [0.208, 8.868, -7.942], [-6.702, 4.468, -6.376], [2.234, 4.468, -6.376], [2.234, 8.936, -6.376], [-2.234, 4.468, -6.376], [-2.234, 8.936, -6.376], [-2.234, 11.169, -4.653], [-6.702, 6.702, -4.653], [2.234, 6.702, -4.653], [-2.234, 2.234, -4.653], [-2.234, 6.702, -4.653], [0.0, 11.169, -2.929], [-4.468, 6.702, -2.929], [-4.468, 11.169, -2.929], [-0.0, 2.234, -2.929], [-0.0, 6.702, -2.929], [-4.468, 4.468, -1.464], [-4.468, 8.936, -1.464], [0.0, 0.0, -1.464], [-0.0, 4.468, -1.464], [-0.0, 8.936, -1.464], [-6.702, 4.468, -0.0], [2.234, 4.468, -0.0], [2.234, 8.936, -0.0], [-2.234, 4.468, -0.0], [-2.234, 8.936, -0.0], [-2.234, 11.169, 1.724], [-6.702, 6.702, 1.724], [2.234, 6.702, 1.724], [-2.234, 2.234, 1.724], [-2.234, 6.702, 1.724], [0.0, 11.169, 3.447], [-4.468, 6.702, 3.447], [-4.468, 11.169, 3.447], [-0.0, 2.234, 3.447], [-0.0, 6.702, 3.447], [-4.468, 4.468, 4.912], [-4.468, 8.936, 4.912], [0.0, 0.0, 4.912], [-0.0, 4.468, 4.912], [-0.0, 8.936, 4.912], [-6.702, 4.468, 6.376], [2.234, 4.468, 6.376], [2.234, 8.936, 6.376], [-2.234, 4.468, 6.376], [-2.234, 8.936, 6.376], [-2.189, 11.151, 8.039], [-6.749, 6.74, 7.994], [2.132, 6.727, 8.167], [-2.226, 2.227, 8.152], [-2.166, 6.671, 8.083], [-4.383, 11.503, 9.824], [0.12, 2.118, 9.856], [-4.548, 6.46, 9.761], [-4.514, 2.268, 9.928], [-0.11, 6.527, 10.023], [-1.058, 8.898, 10.678], [-3.42, 9.43, 10.984], [-6.586, 4.43, 11.05], [-2.787, 6.84, 12.147], [-0.096, 2.622, 12.759], [3.203, 8.792, 13.038], [-2.695, 4.008, 13.046], [-6.205, 6.481, 13.143], [-4.917, 8.896, 13.287], [-1.587, 11.63, 13.765], [-0.318, 7.872, 13.828], [-3.264, 1.519, 14.939], [2.369, 6.498, 15.043], [-4.642, 5.235, 15.228], [-8.116, 4.389, 15.211], [-7.299, 7.631, 15.28], [-2.684, 9.181, 15.37], [-1.127, 5.36, 15.349], [-0.611, 2.449, 16.067], [-0.013, 8.0, 16.975], [-1.287, 11.643, 17.057], [3.012, 9.027, 17.153], [-2.679, 3.703, 17.225], [-4.414, 10.834, 17.174], [0.958, 4.875, 17.27], [-3.108, 6.864, 17.264], [-6.836, 5.86, 17.361], [-3.481, 12.685, 19.168], [-2.29, 9.298, 18.967], [0.916, 10.323, 18.895], [2.107, 7.006, 19.049], [-5.565, 8.239, 18.529], [-4.616, 4.817, 19.044], [-1.17, 5.897, 19.148], [-0.208, 2.552, 18.991], [-6.742, 6.193, 20.673], [-1.127, 11.46, 20.914], [-2.452, 3.552, 20.83], [3.038, 9.304, 20.961], [-4.648, 10.241, 20.832], [-3.596, 7.133, 20.713], [0.028, 8.277, 21.026], [1.246, 4.673, 20.803], [-3.416, 12.626, 22.72], [-2.354, 9.222, 22.663], [0.954, 10.504, 22.982], [2.168, 6.969, 22.81], [-5.637, 8.066, 22.824], [-4.624, 4.87, 22.684], [-1.25, 5.964, 22.647], [-0.135, 2.574, 22.646]]}, "structure_relaxed_in_r2scan": {"lattice_angstrom": [[4.468, 8.936, 0.0], [-8.936, 4.468, 0.0], [-4.51, -0.565, 41.638]], "species": ["Ag", "Ag", "Ag", "Ag", "Ag", "Ag", "Ag", "Ag", "Te", "Cd", "Y", "Y", "Y", "Y", "Y", "Y", "Te", "Te", "Te", "Cd", "Te", "Te", "Te", "Cd", "Cd", "Cd", "Y", "Te", "Te", "Te", "Te", "Te", "Zn", "Zn", "Zn", "Zn", "Zn", "Te", "Te", "Te", "Te", "Te", "Cd", "Cd", "Cd", "Cd", "Cd", "Te", "Te", "Te", "Te", "Te", "Zn", "Zn", "Zn", "Zn", "Zn", "Te", "Te", "Te", "Te", "Te", "Cd", "Cd", "Cd", "Cd", "Cd", "Te", "Te", "Te", "Te", "Te", "Zn", "Zn", "Zn", "Zn", "Zn", "Te", "Te", "Te", "Te", "Te", "Cd", "Cd", "Cd", "Cd", "Cd", "Te", "Te", "Te", "Te", "Te", "Zn", "Zn", "Y", "Y", "Y", "Te", "Te", "Zn", "Te", "Te", "Te", "Y", "Y", "Y", "Y", "Zn", "Y", "Y", "Zn", "Ag", "Ag", "Ag", "Ag", "Ag", "Ag", "Ag", "Ag", "Y", "Y", "Y", "Y", "Y", "Y", "Y", "Y", "Ag", "Ag", "Ag", "Ag", "Ag", "Ag", "Ag", "Ag", "Y", "Y", "Y", "Y", "Y", "Y", "Y", "Y"], "cartesian_positions_angstrom": [[-6.718, 9.066, -17.18], [-3.584, 9.645, -17.252], [-5.541, 5.443, -17.259], [-2.486, 6.498, -17.086], [0.235, 10.822, -17.095], [4.103, 8.813, -17.03], [1.315, 7.611, -16.894], [-1.472, 2.961, -17.027], [-2.353, 12.037, -15.802], [-4.946, 7.676, -15.626], [-0.211, 5.196, -15.503], [-1.372, 9.096, -15.058], [-3.99, 4.116, -14.865], [2.213, 9.891, -14.738], [-5.062, 10.991, -14.686], [-7.621, 5.783, -14.482], [-2.606, 6.57, -14.205], [0.963, 7.311, -13.827], [-0.942, 3.298, -13.402], [-6.119, 8.432, -13.042], [4.052, 8.665, -12.647], [-3.016, 9.791, -12.605], [-5.58, 5.057, -12.449], [-0.181, 11.022, -12.468], [2.274, 5.826, -10.873], [-6.733, 7.211, -10.537], [-2.29, 9.059, -9.834], [-0.013, 11.081, -9.458], [-0.12, 6.713, -9.468], [-4.279, 6.781, -9.219], [-0.253, 2.249, -9.401], [-4.441, 11.14, -9.215], [-4.471, 4.418, -7.866], [-4.545, 8.957, -7.699], [0.025, 0.124, -7.878], [-0.045, 4.422, -7.925], [0.213, 8.864, -7.946], [-6.702, 4.468, -6.376], [2.234, 4.468, -6.376], [2.234, 8.936, -6.376], [-2.234, 4.468, -6.376], [-2.234, 8.936, -6.376], [-2.234, 11.169, -4.653], [-6.702, 6.702, -4.653], [2.234, 6.702, -4.653], [-2.234, 2.234, -4.653], [-2.234, 6.702, -4.653], [0.0, 11.169, -2.929], [-4.468, 6.702, -2.929], [-4.468, 11.169, -2.929], [0.0, 2.234, -2.929], [0.0, 6.702, -2.929], [-4.468, 4.468, -1.464], [-4.468, 8.936, -1.464], [0.0, 0.0, -1.464], [0.0, 4.468, -1.464], [0.0, 8.936, -1.464], [-6.702, 4.468, 0.0], [2.234, 4.468, 0.0], [2.234, 8.936, 0.0], [-2.234, 4.468, 0.0], [-2.234, 8.936, 0.0], [-2.234, 11.169, 1.724], [-6.702, 6.702, 1.724], [2.234, 6.702, 1.724], [-2.234, 2.234, 1.724], [-2.234, 6.702, 1.724], [0.0, 11.169, 3.447], [-4.468, 6.702, 3.447], [-4.468, 11.169, 3.447], [0.0, 2.234, 3.447], [0.0, 6.702, 3.447], [-4.468, 4.468, 4.912], [-4.468, 8.936, 4.912], [0.0, 0.0, 4.912], [0.0, 4.468, 4.912], [0.0, 8.936, 4.912], [-6.702, 4.468, 6.376], [2.234, 4.468, 6.376], [2.234, 8.936, 6.376], [-2.234, 4.468, 6.376], [-2.234, 8.936, 6.376], [-2.184, 11.15, 8.05], [-6.729, 6.742, 8.02], [2.133, 6.734, 8.175], [-2.224, 2.218, 8.172], [-2.139, 6.663, 8.103], [-4.371, 11.502, 9.81], [0.133, 2.106, 9.863], [-4.51, 6.493, 9.757], [-4.52, 2.234, 9.93], [-0.063, 6.534, 9.983], [-1.068, 8.842, 10.701], [-3.448, 9.402, 10.946], [-6.557, 4.446, 11.076], [-2.989, 6.876, 12.315], [-0.067, 2.603, 12.783], [3.19, 8.803, 13.038], [-2.658, 4.021, 13.098], [-6.166, 6.504, 13.133], [-4.97, 8.969, 13.334], [-1.587, 11.657, 13.753], [-0.337, 7.881, 13.821], [-3.254, 1.55, 14.953], [2.336, 6.54, 15.091], [-4.685, 5.251, 15.265], [-8.142, 4.358, 15.222], [-7.246, 7.623, 15.254], [-2.681, 9.203, 15.408], [-1.15, 5.392, 15.387], [-0.548, 2.481, 16.131], [-0.04, 8.046, 16.958], [-1.285, 11.612, 17.045], [3.047, 9.055, 17.196], [-2.634, 3.727, 17.274], [-4.43, 10.827, 17.158], [0.967, 4.798, 17.258], [-3.109, 6.873, 17.238], [-6.901, 5.923, 17.373], [-3.472, 12.652, 19.152], [-2.303, 9.306, 18.997], [0.901, 10.327, 18.883], [2.088, 7.007, 19.034], [-5.552, 8.257, 18.592], [-4.64, 4.808, 19.024], [-1.183, 5.904, 19.13], [-0.236, 2.546, 19.059], [-6.762, 6.185, 20.634], [-1.132, 11.446, 20.888], [-2.477, 3.561, 20.817], [3.018, 9.293, 20.934], [-4.65, 10.254, 20.837], [-3.586, 7.107, 20.704], [0.024, 8.292, 21.016], [1.235, 4.672, 20.784], [-3.403, 12.616, 22.626], [-2.361, 9.215, 22.659], [0.937, 10.519, 22.949], [2.152, 6.956, 22.754], [-5.639, 8.06, 22.761], [-4.645, 4.865, 22.647], [-1.262, 5.959, 22.559], [-0.119, 2.562, 22.59]]}}], "notes_on_the_results": {"notes": ["in cell 1 the two interfaces together are rich in the semiconductor's anions, as the search could choose among a face's endings and add atoms; a real contact with fewer to draw on could have another barrier", "in its cell the two crystals have mixed, so the interface isn't abrupt: the barrier there is that of the mixed layer found, and not of the contact's own crystal and face, and the interface energy includes the heat of that reaction, as far as this thin cell and short search let it go", "the search could add or remove atoms at the chemical potentials given, as if from a reservoir, and the interface energy includes what that gained; had the two crystals been their only source, with pure elements left over or the alloy's proportions shifted, the same cells would give −0.41 J/m², or less if those elements reacted in turn", "along (001) this ordered alloy is a stack of pure planes, and the search tried only three of each face's four endings, so which parent compound's layer meets the contact, and a surplus of up to a plane, may come from that limit or from only a slight preference"]}, "run_times": ["structure search with the learned potential PET-MAD (143 atoms): 748 s on 16 vCPUs (AMD EPYC).", "r²SCAN relaxation of a contact's cell in our DFT code (143 atoms): 84 s on 32 vCPUs (AMD EPYC).", "r²SCAN single point of a contact's cell in our DFT code (143 atoms): 214 s on 60 vCPUs (AMD EPYC).", "r²SCAN single point of the bulk semiconductor in our DFT code (4 atoms): 4 s on 16 vCPUs (AMD EPYC).", "r²SCAN single points of the bulk references in our DFT code, 3 runs (1 to 4 atoms): 3 to 8 s each on 8 vCPUs (AMD EPYC, Intel Xeon).", "r²SCAN single points of the bulk references in our DFT code, 4 runs (2 to 3 atoms): 4 to 6 s each on 16 vCPUs (AMD EPYC)."]}